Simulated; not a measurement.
{"series": "Capture at the (+2/+1) level of defects on a site of Mg in rock-salt MgO", "what_changes": "the atom that is put in", "about": "These values are gathered from the members' own records, and the series may have further members that aren't given here. A pair of members is compared in the methods that have both. The methods disagree on it if two put it in opposite orders, each by more than any stated margin, and it's otherwise too close to tell if one is within that margin. Signs are counted likewise. A percentage is null where the mean size is within the margin. Agreement between methods doesn't show that they're right.", "quantities": [{"quantity": "the level above the valence band, in eV", "methods_and_checks": ["DFT, in supercells of 120 to 224 sites, with the screened hybrid HSE06, r²SCAN with 1/ε∞ of exact exchange (DD-r²SCAN), the middle-range hybrid HISS and plain r²SCAN. Each has its own band edges and its own curves, along the line between the two charges' minima. A small v is a vacancy. HSE06's levels passed their lab check, missing 55 measured ones, mostly in Si, Ge and GaN, by 0.13 eV on average (10% of the gap), while HISS's and r²SCAN's failed it. HSE06's differences within a host missed by 0.14 eV, nearly their own mean size, its only three in oxides were about 0.4 eV too shallow, and no gate oxide or silicon nitride was checked."], "members": [{"member": "v_Mg", "note": "Its own record has further notes. It's outside the gap in r²SCAN.", "HSE06": 0.04, "DD-r²SCAN": 1.12}, {"member": "Ti_Mg", "note": "Its own record has further notes.", "HSE06": 3.07, "DD-r²SCAN": 3.81, "HISS": 3.29, "r²SCAN": 2.59}, {"member": "V_Mg", "DD-r²SCAN": 2.4, "HISS": 2.0}, {"member": "Cr_Mg", "HSE06": 0.58, "DD-r²SCAN": 1.06, "HISS": 0.76}, {"member": "Mn_Mg", "note": "Its own record has further notes.", "DD-r²SCAN": 2.24, "HISS": 1.85, "r²SCAN": 1.41}, {"member": "Fe_Mg", "HISS": 0.39, "r²SCAN": 0.07}, {"member": "Co_Mg", "note": "Its own record has further notes.", "HSE06": 0.44, "DD-r²SCAN": 1.17, "HISS": 0.66, "r²SCAN": 0.09}, {"member": "Ni_Mg", "note": "Its own record has further notes.", "HSE06": 0.59, "HISS": 0.82, "r²SCAN": 0.33}, {"member": "Ge_Mg", "note": "+1 is never the stable charge.", "HSE06": 4.51, "DD-r²SCAN": 5.87, "HISS": 5.38, "r²SCAN": 3.61}, {"member": "Zr_Mg", "note": "Its own record has further notes.", "HSE06": 4.92, "DD-r²SCAN": 5.95, "HISS": 5.5, "r²SCAN": 4.17}, {"member": "Nb_Mg", "note": "Its own record has further notes.", "HSE06": 3.64, "DD-r²SCAN": 4.56, "HISS": 4.15, "r²SCAN": 2.88}, {"member": "Tc_Mg", "note": "Its own record has further notes.", "HSE06": 2.93, "DD-r²SCAN": 4.0, "HISS": 3.39, "r²SCAN": 2.34}, {"member": "Rh_Mg", "DD-r²SCAN": 1.55}, {"member": "Pd_Mg", "note": "Its own record has further notes.", "HSE06": 1.73, "DD-r²SCAN": 2.51, "HISS": 2.11, "r²SCAN": 1.1}, {"member": "Ag_Mg", "note": "Its own record has further notes. It's outside the gap in r²SCAN.", "HISS": 0.65}, {"member": "Sn_Mg", "note": "+1 is never the stable charge.", "HSE06": 4.64, "DD-r²SCAN": 6.01, "HISS": 5.57, "r²SCAN": 3.82}, {"member": "Hf_Mg", "HSE06": 5.56, "DD-r²SCAN": 6.63, "HISS": 6.19, "r²SCAN": 4.79}, {"member": "Re_Mg", "HSE06": 3.63, "DD-r²SCAN": 4.72, "HISS": 4.21, "r²SCAN": 2.92}, {"member": "Os_Mg", "note": "Its own record has further notes.", "HSE06": 2.5, "DD-r²SCAN": 3.53, "HISS": 3.04, "r²SCAN": 1.82}, {"member": "Pt_Mg", "note": "Its own record has further notes.", "HSE06": 2.72, "DD-r²SCAN": 3.61, "HISS": 3.26, "r²SCAN": 1.97}, {"member": "Au_Mg", "note": "Its own record has further notes.", "DD-r²SCAN": 2.17}, {"member": "Hg_Mg", "note": "It's outside the gap in r²SCAN.", "HSE06": 0.5, "DD-r²SCAN": 1.41, "HISS": 0.92, "r²SCAN": -0.04}, {"member": "Pb_Mg", "HSE06": 2.95, "DD-r²SCAN": 4.11, "HISS": 3.69, "r²SCAN": 2.1}]}, {"quantity": "the mean of the two charges' relaxation energies, in eV", "methods_and_checks": ["DFT, in supercells of 120 to 224 sites, with the screened hybrid HSE06, r²SCAN with 1/ε∞ of exact exchange (DD-r²SCAN), the middle-range hybrid HISS and plain r²SCAN. Each has its own band edges and its own curves, along the line between the two charges' minima. A small v is a vacancy. These missed their lab check: 20 in HSE06, mostly in GaN, were too large by 0.17 eV on average (53% of their mean), as an offset and not a factor, though changes within a host were good to 28%."], "members": [{"member": "v_Mg", "note": "Its own record has further notes. HSE06's rests on an extended curve.", "HISS": 1.31}, {"member": "Ti_Mg", "note": "Its own record has further notes.", "HSE06": 1.3, "DD-r²SCAN": 1.4, "HISS": 1.4, "r²SCAN": 1.22}, {"member": "V_Mg", "DD-r²SCAN": 1.38, "HISS": 1.38, "r²SCAN": 1.16}, {"member": "Cr_Mg", "note": "r²SCAN's rests on an extended curve.", "DD-r²SCAN": 1.3, "HISS": 1.3}, {"member": "Mn_Mg", "note": "Its own record has further notes.", "HSE06": 1.59, "DD-r²SCAN": 1.69, "HISS": 1.72, "r²SCAN": 1.48}, {"member": "Fe_Mg", "note": "HSE06's, DD-r²SCAN's, HISS's and r²SCAN's rest on an extended curve.", "HSE06": 1.34, "HISS": 1.47, "r²SCAN": 1.26}, {"member": "Co_Mg", "note": "Its own record has further notes.", "HSE06": 0.94, "DD-r²SCAN": 0.95, "r²SCAN": 0.86}, {"member": "Ni_Mg", "note": "Its own record has further notes.", "DD-r²SCAN": 1.56, "HISS": 1.51, "r²SCAN": 1.18}, {"member": "Ge_Mg", "note": "+1 is never the stable charge. HSE06's, DD-r²SCAN's, HISS's and r²SCAN's rest on an extended curve.", "HSE06": 1.97, "DD-r²SCAN": 2.31, "HISS": 2.28}, {"member": "Zr_Mg", "note": "Its own record has further notes.", "r²SCAN": 1.24}, {"member": "Nb_Mg", "note": "Its own record has further notes.", "r²SCAN": 1.22}, {"member": "Tc_Mg", "note": "Its own record has further notes.", "HSE06": 1.18, "DD-r²SCAN": 1.26, "HISS": 1.26, "r²SCAN": 1.13}, {"member": "Rh_Mg", "note": "r²SCAN's rests on an extended curve.", "DD-r²SCAN": 1.12, "HISS": 1.13, "r²SCAN": 0.95}, {"member": "Pd_Mg", "note": "Its own record has further notes.", "HSE06": 1.48, "DD-r²SCAN": 1.6, "HISS": 1.61, "r²SCAN": 1.32}, {"member": "Ag_Mg", "note": "Its own record has further notes. r²SCAN's rests on an extended curve.", "DD-r²SCAN": 1.31, "HISS": 1.33}, {"member": "Sn_Mg", "note": "+1 is never the stable charge. HSE06's and r²SCAN's rest on an extended curve.", "HSE06": 1.58, "DD-r²SCAN": 1.73, "HISS": 1.77, "r²SCAN": 1.52}, {"member": "Hf_Mg", "note": "HSE06's and r²SCAN's rest on an extended curve.", "HSE06": 1.3}, {"member": "Re_Mg", "HSE06": 1.21, "DD-r²SCAN": 1.29, "r²SCAN": 1.18}, {"member": "Os_Mg", "note": "Its own record has further notes.", "HSE06": 1.17, "DD-r²SCAN": 1.25, "HISS": 1.25, "r²SCAN": 1.12}, {"member": "Pt_Mg", "note": "Its own record has further notes.", "HSE06": 1.75, "DD-r²SCAN": 1.89, "r²SCAN": 1.63}, {"member": "Au_Mg", "note": "Its own record has further notes.", "HSE06": 1.51, "DD-r²SCAN": 1.65, "HISS": 1.66, "r²SCAN": 1.31}, {"member": "Hg_Mg", "note": "r²SCAN's rests on an extended curve.", "HSE06": 1.0, "DD-r²SCAN": 1.11, "HISS": 1.12, "r²SCAN": 0.82}, {"member": "Pb_Mg", "HSE06": 1.45, "DD-r²SCAN": 1.58, "HISS": 1.6}]}, {"quantity": "the classical barrier to capturing an electron, in eV, where the level is in the gap and the curves give one under 2.5", "methods_and_checks": ["DFT, in supercells of 120 to 224 sites, with the screened hybrid HSE06, r²SCAN with 1/ε∞ of exact exchange (DD-r²SCAN), the middle-range hybrid HISS and plain r²SCAN. Each has its own band edges and its own curves, along the line between the two charges' minima. A small v is a vacancy. These missed their lab check: half of 16 in HSE06 were 0.12 to 2.3 eV where the measured activation energy is under 0.09, so a high one doesn't show that the real capture is slow."], "members": [{"member": "v_Mg", "note": "Its own record has further notes. HSE06's is over 2.5."}, {"member": "Ti_Mg", "note": "Its own record has further notes. HSE06's, DD-r²SCAN's, HISS's and r²SCAN's rest on an extended curve."}, {"member": "V_Mg", "note": "r²SCAN's rests on an extended curve."}, {"member": "Cr_Mg", "note": "HSE06's is over 2.5."}, {"member": "Mn_Mg", "note": "Its own record has further notes. HSE06's and r²SCAN's rest on an extended curve."}, {"member": "Fe_Mg", "note": "HSE06's is over 2.5."}, {"member": "Co_Mg", "note": "Its own record has further notes. HSE06's is over 2.5."}, {"member": "Ni_Mg", "note": "Its own record has further notes. HSE06's is over 2.5."}, {"member": "Ge_Mg", "note": "+1 is never the stable charge. HSE06's, DD-r²SCAN's, HISS's and r²SCAN's rest on an extended curve.", "HSE06": 0.0, "DD-r²SCAN": 0.05, "HISS": 0.01, "r²SCAN": 0.01}, {"member": "Zr_Mg", "note": "Its own record has further notes. HSE06's, DD-r²SCAN's, HISS's and r²SCAN's rest on an extended curve.", "HSE06": 0.02, "r²SCAN": 0.01}, {"member": "Nb_Mg", "note": "Its own record has further notes. HSE06's, DD-r²SCAN's, HISS's and r²SCAN's rest on an extended curve."}, {"member": "Tc_Mg", "note": "Its own record has further notes. HSE06's, DD-r²SCAN's, HISS's and r²SCAN's rest on an extended curve."}, {"member": "Rh_Mg", "note": "HSE06's is over 2.5."}, {"member": "Pd_Mg", "note": "Its own record has further notes. HSE06's and r²SCAN's rest on an extended curve."}, {"member": "Ag_Mg", "note": "Its own record has further notes. HSE06's is over 2.5."}, {"member": "Sn_Mg", "note": "+1 is never the stable charge. HSE06's, DD-r²SCAN's, HISS's and r²SCAN's rest on an extended curve.", "HSE06": 0.03, "HISS": 0.07, "r²SCAN": 0.04}, {"member": "Hf_Mg", "note": "HSE06's, DD-r²SCAN's, HISS's and r²SCAN's rest on an extended curve.", "HSE06": 0.02, "DD-r²SCAN": 0.07, "HISS": 0.01, "r²SCAN": 0.03}, {"member": "Re_Mg", "note": "HSE06's, DD-r²SCAN's, HISS's and r²SCAN's rest on an extended curve."}, {"member": "Os_Mg", "note": "Its own record has further notes. HSE06's and r²SCAN's rest on an extended curve."}, {"member": "Pt_Mg", "note": "Its own record has further notes. HSE06's, DD-r²SCAN's, HISS's and r²SCAN's rest on an extended curve."}, {"member": "Au_Mg", "note": "Its own record has further notes."}, {"member": "Hg_Mg", "note": "HSE06's is over 2.5."}, {"member": "Pb_Mg", "note": "DD-r²SCAN's rests on an extended curve."}]}, {"quantity": "the classical barrier to capturing a hole, in eV, where the level is in the gap and the curves give one under 2.5", "methods_and_checks": ["DFT, in supercells of 120 to 224 sites, with the screened hybrid HSE06, r²SCAN with 1/ε∞ of exact exchange (DD-r²SCAN), the middle-range hybrid HISS and plain r²SCAN. Each has its own band edges and its own curves, along the line between the two charges' minima. A small v is a vacancy. These missed their lab check: half of 16 in HSE06 were 0.12 to 2.3 eV where the measured activation energy is under 0.09, so a high one doesn't show that the real capture is slow."], "members": [{"member": "v_Mg", "note": "Its own record has further notes.", "DD-r²SCAN": 0.01}, {"member": "Ti_Mg", "note": "Its own record has further notes."}, {"member": "V_Mg", "note": "HSE06's, DD-r²SCAN's, HISS's and r²SCAN's rest on an extended curve.", "HSE06": 0.07, "HISS": 0.07, "r²SCAN": 0.01}, {"member": "Cr_Mg", "note": "DD-r²SCAN's, HISS's and r²SCAN's rest on an extended curve.", "HSE06": 0.08, "DD-r²SCAN": 0.01, "HISS": 0.06}, {"member": "Mn_Mg", "note": "Its own record has further notes.", "HSE06": 0.0, "DD-r²SCAN": 0.09, "HISS": 0.01, "r²SCAN": 0.0}, {"member": "Fe_Mg", "note": "DD-r²SCAN's and r²SCAN's rest on an extended curve.", "DD-r²SCAN": 0.08}, {"member": "Co_Mg", "note": "Its own record has further notes.", "HSE06": 0.06, "DD-r²SCAN": 0.02, "HISS": 0.03}, {"member": "Ni_Mg", "note": "Its own record has further notes.", "DD-r²SCAN": 0.04, "HISS": 0.08}, {"member": "Ge_Mg", "note": "+1 is never the stable charge."}, {"member": "Zr_Mg", "note": "Its own record has further notes. HSE06's is over 2.5."}, {"member": "Nb_Mg", "note": "Its own record has further notes. HSE06's, DD-r²SCAN's, HISS's and r²SCAN's rest on an extended curve."}, {"member": "Tc_Mg", "note": "Its own record has further notes."}, {"member": "Rh_Mg", "note": "DD-r²SCAN's, HISS's and r²SCAN's rest on an extended curve.", "HSE06": 0.03, "DD-r²SCAN": 0.04, "HISS": 0.0}, {"member": "Pd_Mg", "note": "Its own record has further notes.", "HSE06": 0.02, "HISS": 0.06, "r²SCAN": 0.0}, {"member": "Ag_Mg", "note": "Its own record has further notes. DD-r²SCAN's rests on an extended curve.", "DD-r²SCAN": 0.01, "HISS": 0.08}, {"member": "Sn_Mg", "note": "+1 is never the stable charge."}, {"member": "Hf_Mg", "note": "HSE06's is over 2.5."}, {"member": "Re_Mg"}, {"member": "Os_Mg", "note": "Its own record has further notes. HSE06's, DD-r²SCAN's and HISS's rest on an extended curve."}, {"member": "Pt_Mg", "note": "Its own record has further notes.", "r²SCAN": 0.03}, {"member": "Au_Mg", "note": "Its own record has further notes. DD-r²SCAN's, HISS's and r²SCAN's rest on an extended curve.", "HSE06": 0.0, "DD-r²SCAN": 0.07, "HISS": 0.01, "r²SCAN": 0.07}, {"member": "Hg_Mg", "HSE06": 0.06, "DD-r²SCAN": 0.04, "HISS": 0.01}, {"member": "Pb_Mg"}]}]}